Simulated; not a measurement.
{"material": "amorphous Nb₀.₆Hf₀.₄O₁.₄N₀.₆ on 4H-SiC", "family": "amorphous insulators on GaN and silicon carbide", "design": {"channel": "4H-SiC", "host": "Nb", "guest": "Hf", "share": 0.4, "nitrogen": 0.3}, "what": "one periodic stack of amorphous Nb₀.₆Hf₀.₄O₁.₄N₀.₆ and 4H-SiC(0001), with two interfaces", "formula": "Hf13Nb19C120H24N23O51Si120", "method": "Quenched from the melt with the learned potential PET-MAD, and partly relaxed in r²SCAN with the channel's inner planes held. The barriers use this stack's line-up, HSE06 edges for the channel, and dielectric-dependent PBE0 edges for the vibrating glass. The channel is two mirrored halves, whose backs are capped with hydrogen and face each other across a gap.", "check_against_measurements": {"summary": "Barriers for holes were compared with 18 photoemission values from three groups, mostly of simple oxides on GaN. A change of insulator within one group's values was 0.63 eV off, against 1.03 eV for predicting no change, but among the metal oxides alone it was hardly better than predicting no change. Barriers for electrons failed the same check (1.6 eV off, no better than no change), and oxynitrides, the interface's own dipole and the other properties are unchecked.", "properties": {"barrier for holes": {"bar": "missed, with an error in a change of 0.63 eV, where 0.5 was allowed and predicting no change gives 1.03", "least_change_taken_as_resolved": "0.65 eV"}}, "failed": {"barrier for electrons": "an error in a change of 1.63 eV, against a bar of 0.50 and 1.60 for predicting no change"}}, "known_limit": "Against 12 measured cases on GaN and SiC, ten of this method's conduction edges were within about 0.8 eV, as often high as low. MgO's was about 3 eV too low, and that of an oxide of Al and Ti 1.5 eV too high. So a change in the barrier for electrons between insulators was no better than predicting none.", "caveats": ["By our own rule, a cell is partly crystallised if its cations' strongest Bragg peak is over half a perfect crystal's. Glassy ones have 0.15 to 0.4 of it, and some lie between.", "The hybrid's gaps of these glasses can miss those of real films by about 2 eV either way. Silica's is 9.9 eV against a measured 8.9 (Afanas'ev and Stesmans, 2000), and MgO's barriers on GaN are 2.3 eV for holes and 0.1 for electrons, against a measured 1.2 and 2.8 (Supardan and colleagues, 2019)."], "quench_ps": 13.8, "partly_crystallised": false, "strongest_bragg_peak_of_the_cations": 0.346, "barriers_ev": {"electrons": -0.605, "holes": 0.877}, "r2scan_gap_at_one_k_point_ev": 1.787, "largest_force_left_ev_angstrom": 0.049, "structure_from_learned_potential": {"lattice_angstrom": [[9.228, 5.328, 0.0], [-9.228, 5.328, 0.0], [0.0, 0.0, 43.694]], "sites_fractional": [["Si", 0.003, 0.5028, 0.6268], ["Si", 0.172, 0.8352, 0.628], ["Si", 0.9986, 0.0007, 0.6263], ["Si", 0.1668, 0.3325, 0.6265], ["Si", 0.3349, 0.6684, 0.6275], ["Si", 0.3341, 0.1671, 0.627], ["Si", 0.5014, 0.5015, 0.628], ["Si", 0.6685, 0.8356, 0.6283], ["Si", 0.505, 0.0013, 0.6278], ["Si", 0.6705, 0.3364, 0.6271], ["Si", 0.8346, 0.6677, 0.6286], ["Si", 0.8382, 0.1714, 0.6278], ["C", 0.1694, 0.669, 0.613], ["C", 0.3374, 0.0018, 0.6135], ["C", 0.1676, 0.1657, 0.6125], ["C", 0.3348, 0.5008, 0.6135], ["C", 0.502, 0.8344, 0.6129], ["C", 0.5014, 0.3345, 0.6136], ["C", 0.6689, 0.6684, 0.6136], ["C", 0.8331, 0.0023, 0.6128], ["C", 0.6697, 0.169, 0.6135], ["C", 0.8357, 0.5035, 0.613], ["C", 0.0023, 0.8335, 0.6142], ["C", 0.0021, 0.3355, 0.6124], ["Si", 0.1672, 0.6671, 0.5697], ["Si", 0.3341, 0.0002, 0.5698], ["Si", 0.1668, 0.1664, 0.5694], ["Si", 0.3337, 0.5004, 0.5699], ["Si", 0.5005, 0.8335, 0.5698], ["Si", 0.5001, 0.3337, 0.5698], ["Si", 0.667, 0.667, 0.57], ["Si", 0.8328, 0.0004, 0.5697], ["Si", 0.6672, 0.1669, 0.5699], ["Si", 0.8336, 0.5009, 0.5697], ["Si", 0.0002, 0.8328, 0.5701], ["Si", 0.0, 0.3335, 0.5695], ["C", 0.1667, 0.5, 0.5553], ["C", 0.3333, 0.8333, 0.5553], ["C", 0.1667, 1.0, 0.5553], ["C", 0.3333, 0.3333, 0.5553], ["C", 0.5, 0.6667, 0.5553], ["C", 0.5, 0.1667, 0.5553], ["C", 0.6667, 0.5, 0.5553], ["C", 0.8333, 0.8333, 0.5553], ["C", 0.6667, 1.0, 0.5553], ["C", 0.8333, 0.3333, 0.5553], ["C", 0.0, 0.6667, 0.5553], ["C", 0.0, 0.1667, 0.5553], ["Si", 0.1667, 0.5, 0.5119], ["Si", 0.3333, 0.8333, 0.5119], ["Si", 0.1667, 1.0, 0.5119], ["Si", 0.3333, 0.3333, 0.5119], ["Si", 0.5, 0.6667, 0.5119], ["Si", 0.5, 0.1667, 0.5119], ["Si", 0.6667, 0.5, 0.5119], ["Si", 0.8333, 0.8333, 0.5119], ["Si", 0.6667, 1.0, 0.5119], ["Si", 0.8333, 0.3333, 0.5119], ["Si", 0.0, 0.6667, 0.5119], ["Si", 0.0, 0.1667, 0.5119], ["C", 0.1667, 0.6667, 0.4975], ["C", 0.3333, 0.0, 0.4975], ["C", 0.1667, 0.1667, 0.4975], ["C", 0.3333, 0.5, 0.4975], ["C", 0.5, 0.8333, 0.4975], ["C", 0.5, 0.3333, 0.4975], ["C", 0.6667, 0.6667, 0.4975], ["C", 0.8333, 0.0, 0.4975], ["C", 0.6667, 0.1667, 0.4975], ["C", 0.8333, 0.5, 0.4975], ["C", 0.0, 0.8333, 0.4975], ["C", 0.0, 0.3333, 0.4975], ["Si", 0.1667, 0.6667, 0.4543], ["Si", 0.3333, 0.0, 0.4543], ["Si", 0.1667, 0.1667, 0.4543], ["Si", 0.3333, 0.5, 0.4543], ["Si", 0.5, 0.8333, 0.4543], ["Si", 0.5, 0.3333, 0.4543], ["Si", 0.6667, 0.6667, 0.4543], ["Si", 0.8333, 0.0, 0.4543], ["Si", 0.6667, 0.1667, 0.4543], ["Si", 0.8333, 0.5, 0.4543], ["Si", 0.0, 0.8333, 0.4543], ["Si", 0.0, 0.3333, 0.4543], ["C", 1.0, 0.5, 0.44], ["C", 0.1667, 0.8333, 0.44], ["C", 0.0, 0.0, 0.44], ["C", 0.1667, 0.3333, 0.44], ["C", 0.3333, 0.6667, 0.44], ["C", 0.3333, 0.1667, 0.44], ["C", 0.5, 0.5, 0.44], ["C", 0.6667, 0.8333, 0.44], ["C", 0.5, 1.0, 0.44], ["C", 0.6667, 0.3333, 0.44], ["C", 0.8333, 0.6667, 0.44], ["C", 0.8333, 0.1667, 0.44], ["Si", 1.0, 0.5, 0.3967], ["Si", 0.1667, 0.8333, 0.3967], ["Si", 0.0, 0.0, 0.3967], ["Si", 0.1667, 0.3333, 0.3967], ["Si", 0.3333, 0.6667, 0.3967], ["Si", 0.3333, 0.1667, 0.3967], ["Si", 0.5, 0.5, 0.3967], ["Si", 0.6667, 0.8333, 0.3967], ["Si", 0.5, 1.0, 0.3967], ["Si", 0.6667, 0.3333, 0.3967], ["Si", 0.8333, 0.6667, 0.3967], ["Si", 0.8333, 0.1667, 0.3967], ["C", 0.1667, 0.6667, 0.3823], ["C", 0.3333, 0.0, 0.3823], ["C", 0.1667, 0.1667, 0.3823], ["C", 0.3333, 0.5, 0.3823], ["C", 0.5, 0.8333, 0.3823], ["C", 0.5, 0.3333, 0.3823], ["C", 0.6667, 0.6667, 0.3823], ["C", 0.8333, 0.0, 0.3823], ["C", 0.6667, 0.1667, 0.3823], ["C", 0.8333, 0.5, 0.3823], ["C", 0.0, 0.8333, 0.3823], ["C", 0.0, 0.3333, 0.3823], ["H", 0.1667, 0.6667, 0.3578], ["H", 0.3333, 0.0, 0.3578], ["H", 0.1667, 0.1667, 0.3578], ["H", 0.3333, 0.5, 0.3578], ["H", 0.5, 0.8333, 0.3578], ["H", 0.5, 0.3333, 0.3578], ["H", 0.6667, 0.6667, 0.3578], ["H", 0.8333, 0.0, 0.3578], ["H", 0.6667, 0.1667, 0.3578], ["H", 0.8333, 0.5, 0.3578], ["H", 0.0, 0.8333, 0.3578], ["H", 0.0, 0.3333, 0.3578], ["Si", 0.9941, 0.4985, 0.9988], ["Si", 0.1666, 0.8368, 0.9996], ["Si", 0.9996, 0.0075, 0.0003], ["Si", 0.1664, 0.3375, 0.0009], ["Si", 0.3294, 0.67, 0.9992], ["Si", 0.3308, 0.1688, 0.9998], ["Si", 0.4994, 0.5045, 1.0], ["Si", 0.6658, 0.8358, 0.9986], ["Si", 0.4994, 0.0021, 0.9985], ["Si", 0.6649, 0.3354, 1.0], ["Si", 0.8314, 0.6687, 0.001], ["Si", 0.8306, 0.1699, 0.9988], ["C", 0.1617, 0.6674, 0.0133], ["C", 0.3335, 0.0019, 0.0139], ["C", 0.1664, 0.1704, 0.0152], ["C", 0.3326, 0.5046, 0.0143], ["C", 0.4987, 0.8354, 0.0137], ["C", 0.4984, 0.3359, 0.0135], ["C", 0.6659, 0.6705, 0.0146], ["C", 0.8311, 0.0028, 0.0137], ["C", 0.6642, 0.1679, 0.0139], ["C", 0.8311, 0.5014, 0.0146], ["C", 0.0004, 0.8382, 0.0136], ["C", 0.9973, 0.3348, 0.0143], ["Si", 0.1657, 0.6666, 0.0571], ["Si", 0.3337, 0.0001, 0.0573], ["Si", 0.1666, 0.1672, 0.0579], ["Si", 0.3334, 0.5012, 0.0575], ["Si", 0.4999, 0.8338, 0.0571], ["Si", 0.4997, 0.3337, 0.0572], ["Si", 0.6663, 0.6676, 0.0576], ["Si", 0.8328, 0.0005, 0.0572], ["Si", 0.6662, 0.1665, 0.0572], ["Si", 0.833, 0.4999, 0.0576], ["Si", 0.0004, 0.8344, 0.0574], ["Si", 0.9992, 0.3335, 0.0574], ["C", 0.1667, 0.5, 0.0719], ["C", 0.3333, 0.8333, 0.0719], ["C", 0.1667, 1.0, 0.0719], ["C", 0.3333, 0.3333, 0.0719], ["C", 0.5, 0.6667, 0.0719], ["C", 0.5, 0.1667, 0.0719], ["C", 0.6667, 0.5, 0.0719], ["C", 0.8333, 0.8333, 0.0719], ["C", 0.6667, 1.0, 0.0719], ["C", 0.8333, 0.3333, 0.0719], ["C", 0.0, 0.6667, 0.0719], ["C", 0.0, 0.1667, 0.0719], ["Si", 0.1667, 0.5, 0.1152], ["Si", 0.3333, 0.8333, 0.1152], ["Si", 0.1667, 1.0, 0.1152], ["Si", 0.3333, 0.3333, 0.1152], ["Si", 0.5, 0.6667, 0.1152], ["Si", 0.5, 0.1667, 0.1152], ["Si", 0.6667, 0.5, 0.1152], ["Si", 0.8333, 0.8333, 0.1152], ["Si", 0.6667, 1.0, 0.1152], ["Si", 0.8333, 0.3333, 0.1152], ["Si", 0.0, 0.6667, 0.1152], ["Si", 0.0, 0.1667, 0.1152], ["C", 0.1667, 0.6667, 0.1297], ["C", 0.3333, 0.0, 0.1297], ["C", 0.1667, 0.1667, 0.1297], ["C", 0.3333, 0.5, 0.1297], ["C", 0.5, 0.8333, 0.1297], ["C", 0.5, 0.3333, 0.1297], ["C", 0.6667, 0.6667, 0.1297], ["C", 0.8333, 0.0, 0.1297], ["C", 0.6667, 0.1667, 0.1297], ["C", 0.8333, 0.5, 0.1297], ["C", 0.0, 0.8333, 0.1297], ["C", 0.0, 0.3333, 0.1297], ["Si", 0.1667, 0.6667, 0.1729], ["Si", 0.3333, 0.0, 0.1729], ["Si", 0.1667, 0.1667, 0.1729], ["Si", 0.3333, 0.5, 0.1729], ["Si", 0.5, 0.8333, 0.1729], ["Si", 0.5, 0.3333, 0.1729], ["Si", 0.6667, 0.6667, 0.1729], ["Si", 0.8333, 0.0, 0.1729], ["Si", 0.6667, 0.1667, 0.1729], ["Si", 0.8333, 0.5, 0.1729], ["Si", 0.0, 0.8333, 0.1729], ["Si", 0.0, 0.3333, 0.1729], ["C", 1.0, 0.5, 0.1872], ["C", 0.1667, 0.8333, 0.1872], ["C", 0.0, 0.0, 0.1872], ["C", 0.1667, 0.3333, 0.1872], ["C", 0.3333, 0.6667, 0.1872], ["C", 0.3333, 0.1667, 0.1872], ["C", 0.5, 0.5, 0.1872], ["C", 0.6667, 0.8333, 0.1872], ["C", 0.5, 1.0, 0.1872], ["C", 0.6667, 0.3333, 0.1872], ["C", 0.8333, 0.6667, 0.1872], ["C", 0.8333, 0.1667, 0.1872], ["Si", 1.0, 0.5, 0.2305], ["Si", 0.1667, 0.8333, 0.2305], ["Si", 0.0, 0.0, 0.2305], ["Si", 0.1667, 0.3333, 0.2305], ["Si", 0.3333, 0.6667, 0.2305], ["Si", 0.3333, 0.1667, 0.2305], ["Si", 0.5, 0.5, 0.2305], ["Si", 0.6667, 0.8333, 0.2305], ["Si", 0.5, 1.0, 0.2305], ["Si", 0.6667, 0.3333, 0.2305], ["Si", 0.8333, 0.6667, 0.2305], ["Si", 0.8333, 0.1667, 0.2305], ["C", 0.1667, 0.6667, 0.2449], ["C", 0.3333, 0.0, 0.2449], ["C", 0.1667, 0.1667, 0.2449], ["C", 0.3333, 0.5, 0.2449], ["C", 0.5, 0.8333, 0.2449], ["C", 0.5, 0.3333, 0.2449], ["C", 0.6667, 0.6667, 0.2449], ["C", 0.8333, 0.0, 0.2449], ["C", 0.6667, 0.1667, 0.2449], ["C", 0.8333, 0.5, 0.2449], ["C", 0.0, 0.8333, 0.2449], ["C", 0.0, 0.3333, 0.2449], ["H", 0.1667, 0.6667, 0.2694], ["H", 0.3333, 0.0, 0.2694], ["H", 0.1667, 0.1667, 0.2694], ["H", 0.3333, 0.5, 0.2694], ["H", 0.5, 0.8333, 0.2694], ["H", 0.5, 0.3333, 0.2694], ["H", 0.6667, 0.6667, 0.2694], ["H", 0.8333, 0.0, 0.2694], ["H", 0.6667, 0.1667, 0.2694], ["H", 0.8333, 0.5, 0.2694], ["H", 0.0, 0.8333, 0.2694], ["H", 0.0, 0.3333, 0.2694], ["N", 0.6115, 0.4922, 0.8434], ["Nb", 0.6855, 0.0142, 0.6955], ["N", 0.7054, 0.2001, 0.9006], ["N", 0.9511, 0.2568, 0.797], ["O", 0.1033, 0.0252, 0.7109], ["N", 0.4899, 0.8445, 0.9112], ["O", 0.9886, 0.6846, 0.797], ["Hf", 0.8863, 0.839, 0.6991], ["N", 0.6687, 0.8388, 0.6683], ["N", 0.4026, 0.8482, 0.8054], ["N", 0.5147, 0.5126, 0.6682], ["O", 0.3202, 0.4961, 0.905], ["O", 0.6506, 0.1092, 0.7797], ["O", 0.2937, 0.0005, 0.9022], ["Nb", 0.3255, 0.8487, 0.6972], ["O", 0.8689, 0.0593, 0.8444], ["O", 0.0642, 0.3171, 0.8553], ["Nb", 0.3169, 0.8138, 0.9302], ["Nb", 0.6617, 0.373, 0.868], ["O", 0.8127, 0.4081, 0.7801], ["O", 0.1627, 0.3367, 0.9637], ["N", 0.8006, 0.4926, 0.9044], ["Hf", 0.1699, 0.5174, 0.8783], ["O", 0.984, 0.9984, 0.6636], ["O", 0.2343, 0.2858, 0.7211], ["Hf", 0.9526, 0.9679, 0.8751], ["O", 0.6159, 0.5129, 0.7721], ["O", 0.9884, 0.3498, 0.9066], ["N", 0.5145, 0.1827, 0.8493], ["O", 0.5022, 0.5196, 0.9629], ["O", 0.1924, 0.8415, 0.6656], ["O", 0.0087, 0.027, 0.9625], ["O", 0.5112, 0.8527, 0.7144], ["O", 0.9883, 0.0284, 0.7975], ["Nb", 0.3312, 0.1424, 0.8676], ["Hf", 0.6476, 0.2798, 0.7533], ["O", 0.0207, 0.3396, 0.721], ["O", 0.7945, 0.4534, 0.7213], ["O", 0.3608, 0.6047, 0.8525], ["N", 0.2412, 0.3144, 0.7858], ["Hf", 0.016, 0.208, 0.9347], ["O", 0.1765, 0.9181, 0.7715], ["O", 0.2862, 0.9873, 0.8292], ["N", 0.3211, 0.3256, 0.843], ["Hf", 0.4574, 0.3904, 0.8026], ["Nb", 0.8773, 0.3631, 0.6937], ["O", 0.6204, 0.6509, 0.902], ["Nb", 0.3087, 0.6559, 0.8122], ["Nb", 0.8352, 0.2133, 0.8677], ["O", 0.6817, 0.6828, 0.7173], ["Hf", 0.4743, 0.6464, 0.934], ["O", 0.4056, 0.5811, 0.7328], ["O", 0.5109, 0.3189, 0.7215], ["N", 0.8385, 0.1768, 0.6683], ["N", 0.8243, 0.1685, 0.9589], ["Nb", 0.453, 0.4738, 0.8706], ["N", 0.3254, 0.6846, 0.9598], ["O", 0.1992, 0.7111, 0.7248], ["Hf", 0.2097, 0.4257, 0.7509], ["O", 0.9552, 0.7506, 0.731], ["O", 0.4849, 0.2187, 0.7866], ["O", 0.972, 0.481, 0.9616], ["O", 0.6743, 0.3363, 0.9624], ["Nb", 0.651, 0.4723, 0.6931], ["O", 0.9122, 0.8083, 0.8474], ["O", 0.7099, 0.8748, 0.7797], ["N", 0.1306, 0.0736, 0.8486], ["O", 0.3321, 0.1668, 0.6652], ["O", 0.4384, 0.5903, 0.7943], ["O", 0.8361, 0.0372, 0.9053], ["Hf", 0.167, 0.0131, 0.9351], ["N", 0.8345, 0.3662, 0.8462], ["O", 0.1767, 0.6778, 0.9037], ["O", 0.5011, 0.9976, 0.9605], ["O", 0.1225, 0.5857, 0.8373], ["N", 0.9926, 0.4927, 0.6658], ["Nb", 0.7888, 0.0528, 0.8014], ["N", 0.3494, 0.6779, 0.6671], ["Nb", 0.3107, 0.1496, 0.7077], ["Nb", 0.9655, 0.444, 0.8052], ["O", 0.157, 0.3136, 0.6632], ["O", 0.9736, 0.8504, 0.9106], ["O", 0.1228, 0.1377, 0.9068], ["O", 0.8279, 0.6675, 0.9641], ["O", 0.3156, 0.1568, 0.9629], ["Nb", 0.0817, 0.7352, 0.7582], ["N", 0.4713, 0.3239, 0.8917], ["N", 0.6597, 0.8425, 0.9587], ["O", 0.6607, 0.0643, 0.8344], ["O", 0.6944, 0.1711, 0.7196], ["N", 0.3647, 0.0154, 0.7196], ["Nb", 0.6659, 0.9899, 0.9326], ["N", 0.1489, 0.5576, 0.7786], ["N", 0.6826, 0.356, 0.6666], ["O", 0.8301, 0.671, 0.6672], ["Hf", 0.5934, 0.6763, 0.7606], ["Nb", 0.4921, 0.6667, 0.6896], ["Nb", 0.813, 0.358, 0.9321], ["O", 0.5133, 0.9968, 0.6656], ["Hf", 0.7989, 0.6673, 0.9208], ["O", 0.8429, 0.0022, 0.7155], ["Nb", 0.1132, 0.2194, 0.8207], ["Hf", 0.0662, 0.8996, 0.8154], ["O", 0.176, 0.8496, 0.9612], ["Nb", 0.4904, 0.0579, 0.813], ["Hf", 0.0428, 0.181, 0.6963]]}, "structure_after_r2scan": {"lattice_angstrom": [[9.228, 5.328, 0.0], [-9.228, 5.328, 0.0], [0.0, 0.0, 43.694]], "sites_fractional": [["Si", 0.0022, 0.5002, 0.627], ["Si", 0.1718, 0.8328, 0.6277], ["Si", 0.9982, 0.9986, 0.6262], ["Si", 0.1661, 0.3299, 0.6266], ["Si", 0.3348, 0.6658, 0.6274], ["Si", 0.3336, 0.1648, 0.627], ["Si", 0.5017, 0.4992, 0.6279], ["Si", 0.6679, 0.8329, 0.6282], ["Si", 0.5044, 0.999, 0.6276], ["Si", 0.6698, 0.3342, 0.6268], ["Si", 0.8345, 0.6658, 0.6283], ["Si", 0.8373, 0.1689, 0.6277], ["C", 0.1688, 0.6664, 0.613], ["C", 0.337, 0.0, 0.6135], ["C", 0.1673, 0.1638, 0.6125], ["C", 0.3343, 0.4982, 0.6135], ["C", 0.5016, 0.8324, 0.6129], ["C", 0.5006, 0.3322, 0.6135], ["C", 0.6687, 0.6664, 0.6135], ["C", 0.8328, 0.0002, 0.6127], ["C", 0.669, 0.1669, 0.6134], ["C", 0.8355, 0.5017, 0.6129], ["C", 0.0025, 0.832, 0.6142], ["C", 0.0018, 0.3336, 0.6124], ["Si", 0.1671, 0.6665, 0.5697], ["Si", 0.334, 0.9999, 0.5699], ["Si", 0.1667, 0.166, 0.5695], ["Si", 0.3336, 0.4998, 0.5699], ["Si", 0.5004, 0.8331, 0.5698], ["Si", 0.5, 0.3333, 0.5698], ["Si", 0.6669, 0.6667, 0.57], ["Si", 0.8326, 0.0, 0.5697], ["Si", 0.6671, 0.1665, 0.5698], ["Si", 0.8336, 0.5006, 0.5697], ["Si", 0.0003, 0.8326, 0.57], ["Si", 1.0, 0.3331, 0.5695], ["C", 0.1667, 0.5, 0.5553], ["C", 0.3333, 0.8333, 0.5553], ["C", 0.1667, 1.0, 0.5553], ["C", 0.3333, 0.3333, 0.5553], ["C", 0.5, 0.6667, 0.5553], ["C", 0.5, 0.1667, 0.5553], ["C", 0.6667, 0.5, 0.5553], ["C", 0.8333, 0.8333, 0.5553], ["C", 0.6667, 1.0, 0.5553], ["C", 0.8333, 0.3333, 0.5553], ["C", 0.0, 0.6667, 0.5553], ["C", 0.0, 0.1667, 0.5553], ["Si", 0.1667, 0.5, 0.5119], ["Si", 0.3333, 0.8333, 0.5119], ["Si", 0.1667, 1.0, 0.5119], ["Si", 0.3333, 0.3333, 0.5119], ["Si", 0.5, 0.6667, 0.5119], ["Si", 0.5, 0.1667, 0.5119], ["Si", 0.6667, 0.5, 0.5119], ["Si", 0.8333, 0.8333, 0.5119], ["Si", 0.6667, 1.0, 0.5119], ["Si", 0.8333, 0.3333, 0.5119], ["Si", 0.0, 0.6667, 0.5119], ["Si", 0.0, 0.1667, 0.5119], ["C", 0.1667, 0.6667, 0.4975], ["C", 0.3333, 0.0, 0.4975], ["C", 0.1667, 0.1667, 0.4975], ["C", 0.3333, 0.5, 0.4975], ["C", 0.5, 0.8333, 0.4975], ["C", 0.5, 0.3333, 0.4975], ["C", 0.6667, 0.6667, 0.4975], ["C", 0.8333, 0.0, 0.4975], ["C", 0.6667, 0.1667, 0.4975], ["C", 0.8333, 0.5, 0.4975], ["C", 0.0, 0.8333, 0.4975], ["C", 0.0, 0.3333, 0.4975], ["Si", 0.1667, 0.6667, 0.4543], ["Si", 0.3333, 0.0, 0.4543], ["Si", 0.1667, 0.1667, 0.4543], ["Si", 0.3333, 0.5, 0.4543], ["Si", 0.5, 0.8333, 0.4543], ["Si", 0.5, 0.3333, 0.4543], ["Si", 0.6667, 0.6667, 0.4543], ["Si", 0.8333, 0.0, 0.4543], ["Si", 0.6667, 0.1667, 0.4543], ["Si", 0.8333, 0.5, 0.4543], ["Si", 0.0, 0.8333, 0.4543], ["Si", 0.0, 0.3333, 0.4543], ["C", 1.0, 0.5, 0.44], ["C", 0.1667, 0.8333, 0.44], ["C", 0.0, 0.0, 0.44], ["C", 0.1667, 0.3333, 0.44], ["C", 0.3333, 0.6667, 0.44], ["C", 0.3333, 0.1667, 0.44], ["C", 0.5, 0.5, 0.44], ["C", 0.6667, 0.8333, 0.44], ["C", 0.5, 1.0, 0.44], ["C", 0.6667, 0.3333, 0.44], ["C", 0.8333, 0.6667, 0.44], ["C", 0.8333, 0.1667, 0.44], ["Si", 1.0, 0.5, 0.3967], ["Si", 0.1667, 0.8333, 0.3967], ["Si", 0.0, 0.0, 0.3967], ["Si", 0.1667, 0.3333, 0.3967], ["Si", 0.3333, 0.6667, 0.3967], ["Si", 0.3333, 0.1667, 0.3967], ["Si", 0.5, 0.5, 0.3967], ["Si", 0.6667, 0.8333, 0.3967], ["Si", 0.5, 1.0, 0.3967], ["Si", 0.6667, 0.3333, 0.3967], ["Si", 0.8333, 0.6667, 0.3967], ["Si", 0.8333, 0.1667, 0.3967], ["C", 0.1667, 0.6667, 0.3823], ["C", 0.3333, 0.0, 0.3823], ["C", 0.1667, 0.1667, 0.3823], ["C", 0.3333, 0.5, 0.3823], ["C", 0.5, 0.8333, 0.3823], ["C", 0.5, 0.3333, 0.3823], ["C", 0.6667, 0.6667, 0.3823], ["C", 0.8333, 0.0, 0.3823], ["C", 0.6667, 0.1667, 0.3823], ["C", 0.8333, 0.5, 0.3823], ["C", 0.0, 0.8333, 0.3823], ["C", 0.0, 0.3333, 0.3823], ["H", 0.1667, 0.6667, 0.3578], ["H", 0.3333, 0.0, 0.3578], ["H", 0.1667, 0.1667, 0.3578], ["H", 0.3333, 0.5, 0.3578], ["H", 0.5, 0.8333, 0.3578], ["H", 0.5, 0.3333, 0.3578], ["H", 0.6667, 0.6667, 0.3578], ["H", 0.8333, 0.0, 0.3578], ["H", 0.6667, 0.1667, 0.3578], ["H", 0.8333, 0.5, 0.3578], ["H", 0.0, 0.8333, 0.3578], ["H", 0.0, 0.3333, 0.3578], ["Si", 0.9939, 0.4959, 0.9989], ["Si", 0.1666, 0.8342, 0.9996], ["Si", 0.9996, 0.0044, 0.0004], ["Si", 0.1659, 0.3346, 0.0009], ["Si", 0.3297, 0.6673, 0.9994], ["Si", 0.3306, 0.1663, 0.9999], ["Si", 0.499, 0.5014, 0.0003], ["Si", 0.6652, 0.8324, 0.9993], ["Si", 0.4991, 0.9993, 0.9988], ["Si", 0.6644, 0.3326, 0.0003], ["Si", 0.8309, 0.6657, 0.0011], ["Si", 0.8306, 0.167, 0.9988], ["C", 0.1617, 0.6651, 0.0132], ["C", 0.3334, 0.9998, 0.0138], ["C", 0.1663, 0.1682, 0.0151], ["C", 0.3322, 0.5018, 0.0142], ["C", 0.4985, 0.8332, 0.0139], ["C", 0.4982, 0.3333, 0.0136], ["C", 0.6657, 0.6676, 0.0147], ["C", 0.8312, 0.0004, 0.0137], ["C", 0.6642, 0.1657, 0.0138], ["C", 0.831, 0.499, 0.0146], ["C", 0.0, 0.8355, 0.0135], ["C", 0.9975, 0.3327, 0.0142], ["Si", 0.1655, 0.6661, 0.0571], ["Si", 0.3337, 0.9998, 0.0573], ["Si", 0.1666, 0.1669, 0.0578], ["Si", 0.3331, 0.5006, 0.0575], ["Si", 0.4998, 0.8333, 0.0572], ["Si", 0.4996, 0.3332, 0.0573], ["Si", 0.6663, 0.6671, 0.0576], ["Si", 0.8328, 0.0001, 0.0572], ["Si", 0.6662, 0.1661, 0.0573], ["Si", 0.8329, 0.4994, 0.0576], ["Si", 0.0004, 0.834, 0.0573], ["Si", 0.9991, 0.3329, 0.0574], ["C", 0.1667, 0.5, 0.0719], ["C", 0.3333, 0.8333, 0.0719], ["C", 0.1667, 1.0, 0.0719], ["C", 0.3333, 0.3333, 0.0719], ["C", 0.5, 0.6667, 0.0719], ["C", 0.5, 0.1667, 0.0719], ["C", 0.6667, 0.5, 0.0719], ["C", 0.8333, 0.8333, 0.0719], ["C", 0.6667, 1.0, 0.0719], ["C", 0.8333, 0.3333, 0.0719], ["C", 0.0, 0.6667, 0.0719], ["C", 0.0, 0.1667, 0.0719], ["Si", 0.1667, 0.5, 0.1152], ["Si", 0.3333, 0.8333, 0.1152], ["Si", 0.1667, 1.0, 0.1152], ["Si", 0.3333, 0.3333, 0.1152], ["Si", 0.5, 0.6667, 0.1152], ["Si", 0.5, 0.1667, 0.1152], ["Si", 0.6667, 0.5, 0.1152], ["Si", 0.8333, 0.8333, 0.1152], ["Si", 0.6667, 1.0, 0.1152], ["Si", 0.8333, 0.3333, 0.1152], ["Si", 0.0, 0.6667, 0.1152], ["Si", 0.0, 0.1667, 0.1152], ["C", 0.1667, 0.6667, 0.1297], ["C", 0.3333, 0.0, 0.1297], ["C", 0.1667, 0.1667, 0.1297], ["C", 0.3333, 0.5, 0.1297], ["C", 0.5, 0.8333, 0.1297], ["C", 0.5, 0.3333, 0.1297], ["C", 0.6667, 0.6667, 0.1297], ["C", 0.8333, 0.0, 0.1297], ["C", 0.6667, 0.1667, 0.1297], ["C", 0.8333, 0.5, 0.1297], ["C", 0.0, 0.8333, 0.1297], ["C", 0.0, 0.3333, 0.1297], ["Si", 0.1667, 0.6667, 0.1729], ["Si", 0.3333, 0.0, 0.1729], ["Si", 0.1667, 0.1667, 0.1729], ["Si", 0.3333, 0.5, 0.1729], ["Si", 0.5, 0.8333, 0.1729], ["Si", 0.5, 0.3333, 0.1729], ["Si", 0.6667, 0.6667, 0.1729], ["Si", 0.8333, 0.0, 0.1729], ["Si", 0.6667, 0.1667, 0.1729], ["Si", 0.8333, 0.5, 0.1729], ["Si", 0.0, 0.8333, 0.1729], ["Si", 0.0, 0.3333, 0.1729], ["C", 1.0, 0.5, 0.1872], ["C", 0.1667, 0.8333, 0.1872], ["C", 0.0, 0.0, 0.1872], ["C", 0.1667, 0.3333, 0.1872], ["C", 0.3333, 0.6667, 0.1872], ["C", 0.3333, 0.1667, 0.1872], ["C", 0.5, 0.5, 0.1872], ["C", 0.6667, 0.8333, 0.1872], ["C", 0.5, 1.0, 0.1872], ["C", 0.6667, 0.3333, 0.1872], ["C", 0.8333, 0.6667, 0.1872], ["C", 0.8333, 0.1667, 0.1872], ["Si", 1.0, 0.5, 0.2305], ["Si", 0.1667, 0.8333, 0.2305], ["Si", 0.0, 0.0, 0.2305], ["Si", 0.1667, 0.3333, 0.2305], ["Si", 0.3333, 0.6667, 0.2305], ["Si", 0.3333, 0.1667, 0.2305], ["Si", 0.5, 0.5, 0.2305], ["Si", 0.6667, 0.8333, 0.2305], ["Si", 0.5, 1.0, 0.2305], ["Si", 0.6667, 0.3333, 0.2305], ["Si", 0.8333, 0.6667, 0.2305], ["Si", 0.8333, 0.1667, 0.2305], ["C", 0.1667, 0.6667, 0.2449], ["C", 0.3333, 0.0, 0.2449], ["C", 0.1667, 0.1667, 0.2449], ["C", 0.3333, 0.5, 0.2449], ["C", 0.5, 0.8333, 0.2449], ["C", 0.5, 0.3333, 0.2449], ["C", 0.6667, 0.6667, 0.2449], ["C", 0.8333, 0.0, 0.2449], ["C", 0.6667, 0.1667, 0.2449], ["C", 0.8333, 0.5, 0.2449], ["C", 0.0, 0.8333, 0.2449], ["C", 0.0, 0.3333, 0.2449], ["H", 0.1667, 0.6667, 0.2694], ["H", 0.3333, 0.0, 0.2694], ["H", 0.1667, 0.1667, 0.2694], ["H", 0.3333, 0.5, 0.2694], ["H", 0.5, 0.8333, 0.2694], ["H", 0.5, 0.3333, 0.2694], ["H", 0.6667, 0.6667, 0.2694], ["H", 0.8333, 0.0, 0.2694], ["H", 0.6667, 0.1667, 0.2694], ["H", 0.8333, 0.5, 0.2694], ["H", 0.0, 0.8333, 0.2694], ["H", 0.0, 0.3333, 0.2694], ["N", 0.6139, 0.4879, 0.8446], ["Nb", 0.6829, 0.009, 0.6951], ["N", 0.708, 0.1944, 0.9001], ["N", 0.9488, 0.2437, 0.797], ["O", 0.1015, 0.0174, 0.7103], ["N", 0.4918, 0.8395, 0.9106], ["O", 0.9857, 0.6687, 0.7969], ["Hf", 0.8858, 0.8339, 0.699], ["N", 0.6671, 0.8324, 0.6683], ["N", 0.4069, 0.8377, 0.8066], ["N", 0.5155, 0.5093, 0.6681], ["O", 0.3202, 0.4873, 0.905], ["O", 0.6486, 0.0992, 0.7797], ["O", 0.2962, 0.9955, 0.9024], ["Nb", 0.3232, 0.8388, 0.6967], ["O", 0.8743, 0.0518, 0.8445], ["O", 0.068, 0.3107, 0.8543], ["Nb", 0.3201, 0.8097, 0.9305], ["Nb", 0.6677, 0.3684, 0.8684], ["O", 0.8148, 0.3942, 0.7797], ["O", 0.1598, 0.3314, 0.9636], ["N", 0.8007, 0.4846, 0.9047], ["Hf", 0.169, 0.5098, 0.879], ["O", 0.9822, 0.9945, 0.6635], ["O", 0.2317, 0.2761, 0.7216], ["Hf", 0.9515, 0.9568, 0.8758], ["O", 0.616, 0.4965, 0.7721], ["O", 0.9899, 0.3429, 0.9061], ["N", 0.5206, 0.1793, 0.8481], ["O", 0.501, 0.5133, 0.9631], ["O", 0.1915, 0.834, 0.6653], ["O", 0.0092, 0.0224, 0.9624], ["O", 0.5101, 0.8465, 0.7143], ["O", 0.9921, 0.0174, 0.7979], ["Nb", 0.3366, 0.1337, 0.8671], ["Hf", 0.6451, 0.272, 0.7537], ["O", 0.0199, 0.333, 0.7211], ["O", 0.7941, 0.4486, 0.7213], ["O", 0.3579, 0.5873, 0.8524], ["N", 0.2426, 0.306, 0.7868], ["Hf", 0.0158, 0.2004, 0.9347], ["O", 0.1751, 0.9054, 0.7717], ["O", 0.2892, 0.9806, 0.8292], ["N", 0.3215, 0.3083, 0.8439], ["Hf", 0.4575, 0.3778, 0.8033], ["Nb", 0.8778, 0.3579, 0.6938], ["O", 0.6192, 0.6408, 0.9024], ["Nb", 0.3102, 0.6434, 0.8126], ["Nb", 0.8364, 0.2051, 0.8678], ["O", 0.6822, 0.6765, 0.7176], ["Hf", 0.4726, 0.6365, 0.9341], ["O", 0.4079, 0.574, 0.7333], ["O", 0.5094, 0.3114, 0.721], ["N", 0.8366, 0.1718, 0.668], ["N", 0.8247, 0.1644, 0.9587], ["Nb", 0.4534, 0.4614, 0.8712], ["N", 0.3267, 0.6798, 0.9598], ["O", 0.1969, 0.7033, 0.7245], ["Hf", 0.2104, 0.4152, 0.7511], ["O", 0.9541, 0.7447, 0.731], ["O", 0.4805, 0.2066, 0.7857], ["O", 0.9713, 0.4765, 0.9615], ["O", 0.672, 0.3294, 0.9624], ["Nb", 0.651, 0.4652, 0.6931], ["O", 0.9117, 0.798, 0.8476], ["O", 0.7106, 0.8625, 0.7799], ["N", 0.1309, 0.0599, 0.8491], ["O", 0.3323, 0.1634, 0.6651], ["O", 0.4431, 0.5793, 0.7949], ["O", 0.8346, 0.0282, 0.9054], ["Hf", 0.1691, 0.0087, 0.9354], ["N", 0.8388, 0.3603, 0.8465], ["O", 0.1813, 0.6742, 0.9034], ["O", 0.5016, 0.9921, 0.9604], ["O", 0.125, 0.5779, 0.8374], ["N", 0.9907, 0.4876, 0.6661], ["Nb", 0.7901, 0.0427, 0.8016], ["N", 0.3495, 0.6709, 0.6671], ["Nb", 0.3099, 0.141, 0.7077], ["Nb", 0.9678, 0.4351, 0.8054], ["O", 0.1557, 0.3106, 0.6634], ["O", 0.9747, 0.841, 0.9112], ["O", 0.1211, 0.1291, 0.9066], ["O", 0.827, 0.6611, 0.9641], ["O", 0.316, 0.1533, 0.9628], ["Nb", 0.0783, 0.7238, 0.7581], ["N", 0.4759, 0.3149, 0.8923], ["N", 0.6583, 0.8353, 0.9591], ["O", 0.6634, 0.054, 0.8343], ["O", 0.6923, 0.1638, 0.7198], ["N", 0.3647, 0.0075, 0.7189], ["Nb", 0.6644, 0.9805, 0.9333], ["N", 0.1513, 0.548, 0.7788], ["N", 0.6802, 0.3503, 0.6663], ["O", 0.8309, 0.6669, 0.667], ["Hf", 0.5961, 0.6636, 0.7613], ["Nb", 0.4923, 0.6614, 0.69], ["Nb", 0.8123, 0.3507, 0.9332], ["O", 0.5138, 0.9929, 0.6655], ["Hf", 0.799, 0.6599, 0.9211], ["O", 0.8411, 0.9972, 0.7149], ["Nb", 0.1141, 0.2065, 0.8218], ["Hf", 0.0678, 0.8882, 0.8161], ["O", 0.1767, 0.8454, 0.9611], ["Nb", 0.4913, 0.0468, 0.8129], ["Hf", 0.0423, 0.1748, 0.696]]}, "definitions": "The barrier for holes is the channel's valence edge less the insulator's, and that for electrons is the insulator's conduction edge less the channel's. By our own rule, the glass's valence edge passes over one filled level for every 20 anions, which in oxides usually puts it 0.2 to 0.7 eV under the highest, and with nitrogen can put it further. Its conduction edge passes over up to as many empty levels that are spread over fewer than ten atoms.", "run_times": ["r²SCAN and HSE06 on the channel's crystal (8 atoms): 8 s on 16 vCPUs (Intel Xeon).", "melt, quench and vibrations of the glass with PET-MAD, 6 runs (105 atoms): 1,470 to 2,579 s each on 4 vCPUs (AMD EPYC).", "r²SCAN relaxation of the glass in the DFT code, 6 runs (105 atoms): 339 to 1,140 s each on 16 vCPUs (AMD EPYC, Intel Xeon).", "levels of the glass in the DFT code, once with HSE06 and twice with dielectric-dependent PBE0, 6 runs (105 atoms): 449 to 666 s each on 16 vCPUs (AMD EPYC, Intel Xeon).", "melt and quench of the insulator on the channel with PET-MAD, 10 runs (274 atoms): 1,014 to 1,806 s each on 16 vCPUs (AMD EPYC, Intel Xeon).", "r²SCAN relaxation of the stack in the DFT code, 10 runs (370 atoms): 288 to 657 s each on 16 vCPUs (AMD EPYC, Intel Xeon)."]}